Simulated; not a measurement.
{"formula": "Cd4SeS3", "space_group": "Pmn2_1", "property": "point defect", "of": {"defect": "N on Se's site"}, "method": {"name": "r²SCAN+rVV10 supercell at one k-point, searched from several starting structures in PBEsol, corrected for its size, and set against HSE06's band edges", "program": "VASP 6.6.1, with our DFT code for the band edges and the permittivity, and pydefect 0.10.1 for the correction", "known_error": "Twenty-four acceptors' levels were 0.26 eV from measured ones on average, and mostly too deep, and localised holes were up to 0.8 eV too deep; formation energies were 0.5 eV off for Schottky and Frenkel pairs, nearly all in halides, and a like calculation of neutral oxygen vacancies was 0.8 eV off."}, "notes": ["Charges from +3 to −1 were calculated, in a supercell of 48 atoms whose images lie 9.9 Å apart. There, at one mean-value k-point, away from Γ, VASP relaxed 15 defect structures with PBEsol, and then, with r²SCAN+rVV10, the best at each charge that the defect held. A relaxation stops, often at its first step in the second functional, once it is predicted to gain under 4 meV more in the first or 8 meV in the second, and that gain is counted. One that runs out of steps may have up to 50 meV left. The size correction (after Kumagai and Oba) uses a static permittivity of 8.8 to 9.4 by axis.", "N₂ is taken as no richer than at 1000 K and 1 bar, and all else is at 0 K.", "Only the nearest neighbours are listed, so longer bonds may be left out.", "The remaining notes are on the crystal's structure and ground state.", "The gap in r²SCAN+rVV10 is typically 20 to 30% too narrow, by our tests."], "caution": "Some of these results are doubtful; see the notes after them.", "values": {"host_band_gap_eV": 2.04, "stable_charges": [0, -1], "further_charges_may_be_stable": true, "transition_levels": [{"charges": "0/-1", "above_valence_band_eV": 0.54, "below_conduction_band_eV": 1.51, "kind": "hole localised at the defect"}], "formation_energy_with_fermi_level_at_valence_band_top_eV": {"+2": 3.98, "+1": 3.89, "0": 3.54, "-1": 4.07}, "formation_energy_with_fermi_level_in_mid_gap_eV": 3.05, "growth_for_these_energies": {"favours_the_defect": "most", "chemical_potentials_from_elements_at_0_K_eV": {"N": -1.03, "Se": -1.45}, "in_equilibrium_with": ["elemental Cd", "N₂ gas at 1000 K and 1 bar", "solid CdSe from the Materials Project"]}, "unpaired_electrons": {"0": 1, "-1": 0}}, "structure": {"cell": {"a": 8.371, "b": 7.25, "c": 6.812}, "sites": [["Cd", "2a", 0, 0.163, 0], ["Cd", "2a", 0, 0.8217, 0.4838], ["Cd", "4b", 0.2439, 0.6624, 0.9828], ["Se", "2a", 0, 0.1649, 0.6116], ["S", "2a", 0, 0.8295, 0.1113], ["S", "4b", 0.2491, 0.3342, 0.1104]], "relaxed_in": "r²SCAN+rVV10", "starting_structure": "a calculated one from the Alexandria database"}, "ground_state": {"method": "r²SCAN+rVV10", "program": "our DFT code", "energy_above_hull_meV_per_atom": 2, "magnetic_order": "none"}, "notes_on_the_results": {"notes": ["Aligned by the mean electrostatic potential, HSE06's valence-band top lies 0.34 eV below r²SCAN+rVV10's, and its conduction-band bottom 0.25 eV above r²SCAN+rVV10's, whose gap is 1.45 eV with the supercell's settings. Unless it is said below, a deep level stays put while those edges move, so its depth changes by that edge's shift.", "At the level (0/−1) the hole is localised on a single N (one with 4 Cd neighbours). Its energy is taken from the orbital that it empties, in the distorted cell with that orbital filled, since r²SCAN would spread it out, and moves with the valence-band top from r²SCAN to HSE06. In our tests holes that spread this far over their neighbours came out 0.2 to 0.3 eV too deep in a cell of the usual size. It isn't known whether the defect can turn positive, since no starting structure put a second hole into the first one's distortion.", "At a charge of −1, it has 4 Cd at 2.18 Å, where Se had 4 Cd at 2.64 Å. At a charge of 0 the defect has the localised hole. 40% of its orbital is on one N, with 15% in all on two Cd and 13% in all on two S nearby. The N's 4 bonds to Cd, of 2.18 Å, lengthen by between 0.02 and 0.09 Å.", "At a charge of +1 it or the atoms near it can rearrange, but the best such structure that was found misses being stable by 0.35 eV where it comes nearest: it has 4 Cd at 2.11 to 2.20 Å, where Se had 4 Cd at 2.64 Å, and 2 S atoms have moved 1.0 to 1.1 Å off their sites, and two S have formed a bond of 2.12 Å.", "These energies put the crystal 2 meV per atom above its competing phases of other formulas, which is within the functional's error, so it is taken as level with them, which narrows the chemical potentials' range or fixes them.", "The following capture's numbers are only for information, and aren't settled, since the carrier is loosely trapped, and in GaN such a one's emission came out 0.8 eV too low. At a charge of 0 the defect can capture an electron from the conduction-band bottom, which frees 1.51 eV. The atoms then move, by 2.4 amu^½ Å in mass-weighted distance, and give 0.27 eV to phonons, so the emission peaks at 1.24 eV. Of that relaxation, 0.11 eV is the correction for the cell's size, mostly for the ions' polarisation beyond it. The motion and its forces are only those within the cell. By the forces that set off that motion, the phonons' mean energy is 31 meV, and so the Huang–Rhys factor is 8.8. That makes the band 0.22 eV wide at half its height in the cold, and 0.29 eV at 300 K. The two states' parabolas cross 1.4 eV up, which is the classical barrier to capture without light. Any error in HSE06's gap passes into these energies."]}, "run_times": {"this_property": ["Our DFT code, r²SCAN single point, 2 runs (16 atoms): 15 s (24 k-points) and 40 s (96 k-points) on 4 vCPUs (AMD EPYC).", "Our DFT code, r²SCAN single point with band energies (16 atoms, 24 k-points, bands at 72 k-points): 18 s on 16 vCPUs (AMD EPYC).", "Our DFT code, r²SCAN single point with band energies (16 atoms, 24 k-points, bands at 5 k-points): 21 s on 4 vCPUs (AMD EPYC).", "Our DFT code, HSE06 single point (16 atoms, 36 k-points): 2.8 min on 16 vCPUs (AMD EPYC).", "Our DFT code, r²SCAN single point with band energies (16 atoms, 54 k-points, bands at 4 k-points): 33 s on 4 vCPUs (Intel Xeon Platinum 8259CL).", "Our DFT code, r²SCAN DFPT Γ-point phonons, permittivity and Born charges with their ground state (16 atoms, 36 k-points, 100-point k-mesh for the density and further k-points of its own for the field's response): 7.2 min on 4 vCPUs (Intel Xeon 6975P-C).", "pydefect, finite-size charge corrections, 20 runs: 2 to 3 s each on 4 vCPUs, summing to 46 s.", "Its runs, timed or not, include those on the perfect crystal, and any on an element, but not those behind its hull of competing phases."]}}